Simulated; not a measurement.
{"formula": "Cu2ZnSnS4", "space_group": "I-4", "property": "an insulator's quasiparticle gap, as photoemission measures it", "method": {"name": "G₀W₀, starting from the crystal as relaxed in r²SCAN", "program": "dft", "settings": {"start": "PBE"}, "as_run": ["G₀W₀ from PBE, by the DFT code, on the structure that r²SCAN relaxed in the DFT code, with the screening's full dependence on frequency and without spin–orbit coupling or phonons."], "by_quantity": ["band gap, least direct gap: G₀W₀ from PBE"], "in_general": "One step of many-body perturbation theory corrects a starting functional's band edges for screened exchange and correlation. Excitons, phonons and spin–orbit coupling, which usually lower absorption edges, are left out. Started from r²SCAN it averaged 0.1 eV above 24 simple solids' measured gaps, and started from HSE06 0.3, scattering by 0.2. Those tests extrapolated the basis, where this calculation takes the DFT code's correction for it, and their errors needn't hold where compact d or f levels form a band edge. The DFT code calculates the quasiparticle levels. Our own scripts extrapolate them in k-points, apply the DFT code's correction for the incomplete basis, interpolate the corrections onto the crystal's denser bands, and for heavy atoms may estimate spin–orbit coupling from its effect in r²SCAN.", "caveats": ["One step of GW depends on its start. From PBE it usually leaves gaps too narrow, most with shallow filled d levels, or where it more than doubles PBE's gap."]}, "notes": ["G₀W₀ from PBE, by the DFT code, on the structure that r²SCAN relaxed in the DFT code, with the screening's full dependence on frequency and without spin–orbit coupling or phonons."], "caution": "Some of these results are doubtful; see the notes after them.", "values": {"band_gap_by_G₀W₀_from_PBE_in_eV": 1.0, "least_direct_gap_by_G₀W₀_from_PBE_in_eV": 1.0, "excess_of_the_least_direct_gap_over_the_band_gap_by_G₀W₀_from_PBE_in_eV": 0}, "structure": {"cell": {"a": 5.414, "c": 10.823}, "sites": [["Cu", "2a", 0, 0, 0], ["Cu", "2c", 0, 0.5, 0.25], ["Zn", "2b", 0, 0, 0.5], ["Sn", "2d", 0, 0.5, 0.75], ["S", "8g", 0.2422, 0.2642, 0.3791]], "relaxed_in": "r²SCAN", "starting_structure": "a measured one from the Crystallography Open Database"}, "notes_on_the_results": {"notes": ["Band gap by G₀W₀: 1.00 eV, direct, at Γ.", "In PBE, G₀W₀'s two edge states lie 0.18 eV apart. With bare exact exchange in place of PBE's exchange and correlation they would lie 8.9 eV apart, so screening takes back 7.9 eV. The quasiparticles' weights Z are 0.64 at the top and 0.70 at the bottom.", "Convergence: 75 k-points, with the screening and the empty bands cut off at 100 eV, give an unconverged 0.63 eV between the final edge states. Extrapolating the mesh, from 32 and 75 points, changes that by +0.04 eV. The DFT code's own correction for the incomplete basis, taken from two further runs on that finer mesh, one without it and one with it and with the program's own choice of bands and screening cutoff, changes those states' separation by +0.34 eV. The numerical error is about ±0.25 eV, mostly from the basis. That error's share from the basis isn't measured for this crystal, but is taken as 40% of the correction, and at least 0.25 eV.", "So narrow a gap in PBE screens too strongly, and one step of GW from it is unreliable. The compact d levels of Cu and Zn converge very slowly with the basis in GW, so where they form a band edge, the gap rests on the DFT code's correction for that basis, and may be off by a few tenths of an eV. But its accuracy isn't established for Zn, where the error may be larger. Spin–orbit coupling changes r²SCAN's gap by under 0.02 eV."], "on_the_method": {"caveats": ["So narrow a gap in PBE screens too strongly, and one step of GW from it is unreliable. The compact d levels of Cu and Zn converge very slowly with the basis in GW, so where they form a band edge, the gap rests on the DFT code's correction for that basis, and may be off by a few tenths of an eV. But its accuracy isn't established for Zn, where the error may be larger.", "The numerical error is about ±0.25 eV, mostly from the basis. That error's share from the basis isn't measured for this crystal, but is taken as 40% of the correction, and at least 0.25 eV."], "uncertainty_of_the_calculation": {"band gap": "0.25 eV"}}}, "run_times": {"this_calculation": ["G₀W₀@PBE quasiparticle energies with their ground state (8 atoms, 32 k-points, 404 bands, 100 eV screening cutoff): 5.2 min on 4 vCPUs (AMD EPYC).", "G₀W₀@PBE quasiparticle energies with their ground state (8 atoms, 75 k-points, 404 bands, 100 eV screening cutoff): 4.2 min on 16 vCPUs (AMD EPYC).", "G₀W₀@PBE quasiparticle energies without the basis correction, with their ground state (8 atoms, 75 k-points, 404 bands, 100 eV screening cutoff): 5.7 min on 4 vCPUs (Intel Xeon).", "G₀W₀@PBE quasiparticle energies with the basis correction, with their ground state (8 atoms, 75 k-points, 255 bands, 100 eV screening cutoff): 5.2 min on 4 vCPUs (Intel Xeon).", "r²SCAN single point with band energies (8 atoms, 128 k-points, bands at 12 k-points): 7 s on 4 vCPUs (AMD EPYC).", "r²SCAN+SOC single point with band energies (8 atoms, 5×5×5 k-mesh, with a search for the band edges over many further k-points): 13 s on 16 vCPUs (Intel Xeon).", "Together these used 2.3 vCPU-hours."]}}